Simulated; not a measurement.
{"material": "amorphous SiO₂/largely crystalline HfO₂ with an oxide layer of 75% Dy and 25% Tl", "family": "dipole layers between amorphous silica and largely crystalline hafnia", "design": {"dopant": "Tl", "codopant": "Dy", "share": 75}, "added_cations_1e14_per_cm2": {"Dy": 5.44, "Tl": 1.81}, "method": "Learned potentials made this structure. NEP89 quenched the two films, and PET-MAD relaxed them, and then, with every mass set to 25 u, melted the middle of the stack at 5000 K, held it at 3200 K for 4.5 ps, cooled it to 1400 K in 9 ps and then to 100 K, and relaxed it. r²SCAN in our DFT code at 500 eV (PAW, Γ point, dipole correction) then relaxed it for up to 12 steps, towards 0.12 eV/Å. Atoms tagged 0 stayed where the potentials put them, and those tagged 2 moved as one body. The undoped stacks' and crystalline oxides' values were calculated beforehand in our DFT code, with the same PAW files. A threshold shift is the vacuum step of a blank, which is the same stack with a layer of HfO₂, less this stack's. The learned potential is poor for open 4f shells, so it melted Y in place of Dy, and only the DFT relaxation tells the two apart. There Dy is trivalent, with its 4f electrons held in the core, so their levels are left out of the gap.", "check_against_measurements": "This method missed its check: for six elements, differences between mean shifts were 0.32 V off, where 0.25 was allowed and predicting no change gives 0.44. That supports a large change's direction, and not its size. The other quantities are unchecked. Measured with Dy alone, in other stacks: about −0.25 V from a 1 nm cap, of which an unknown share reached the interface (Van Elshocht et al., Journal of Vacuum Science and Technology B 27, 209, 2009). No measured shift was compared for Tl.", "limits": "There is no silicon channel, gate metal or fixed charge, and the layer was put at the interface by hand. The potentials have no explicit long-range electrostatics. PET-MAD's energies favour large dipoles more than r²SCAN's do, so it probably exaggerates differences between layers. The slab's free faces can set its gap. The melt's height is fixed by an assumed volume for each oxide, which the added thickness mostly repeats.", "note": "This is one small glass. Its step scatters from glass to glass by 0.6 to 1.2 V, depending on the layer, so only the mean of many is a prediction. A state's shares are as our DFT code divides it among the atoms, and another division would give other shares.", "caution": "Some of these results are doubtful; see the notes after them.", "zero_of_the_shifts": "The blank only adds HfO₂ to HfO₂, which should shift nothing, yet its vacuum step lies 0.26 ± 0.05 V from that of the stack with no layer, for an unknown cause. So the zero of these shifts is unsure by about that much, and those from the blank were mostly more negative than the measured ones.", "threshold_shift_of_all_cells_V": {"mean": -0.504, "standard_error": 0.078, "cells": 124, "mean_from_the_stack_with_no_layer": -0.222}, "r2SCAN": {"vacuum_step_hafnia_less_silica_eV": -1.054, "slab_gap_eV": 3.88, "highest_filled_state_shares": {"O": 0.69, "Si": 0.01, "Hf": 0.02, "Dy": 0.01, "Tl": 0.27}, "lowest_empty_state_shares": {"O": 0.39, "Si": 0.0, "Hf": 0.6, "Dy": 0.01, "Tl": 0.0}, "threshold_shift_V": -0.311, "largest_force_left_eV_per_angstrom": 0.077, "dopants": {"Dy": {"effective_coordination_number": 5.43, "oxygen_bond_angstrom": 2.285, "share_of_its_oxygens_on_Si": 0.45, "share_of_its_oxygens_on_Hf": 0.59}, "Tl": {"effective_coordination_number": 4.15, "oxygen_bond_angstrom": 2.73, "share_of_its_oxygens_on_Si": 0.5, "share_of_its_oxygens_on_Hf": 0.5}}, "Si_O_Si_bridges": 43, "oxygens_on_one_Si": 10, "O_O_bonds": 0}, "structure_from_the_learned_potentials": {"cell_angstrom": [10.5, 10.5, 29.0], "elements": "O O O O O Si Si O Si Si Si Si O O O O O O Si O O O Si O Si Si O Si Si O O O O O O Si O O O O Si O O O O Si Si Si O O O Si Si Si O O O O O O O Si O O O Si O O Si Si O O Hf O O O Hf Hf O O O O Hf O O Hf O O Hf O Hf O O O Hf O O O O O Hf Hf O O O O O O O Hf O O O O O O O Hf Hf Hf Hf O O O O O Hf O O Hf Hf O O Hf Hf O O Hf Hf O Hf Hf O O Dy O O O O Dy O O O Dy O Dy Tl Dy Tl O O Dy", "tags": "000111011101001011000011101100111010001100010100101011000010011110001111122112112121112111222211122221122222211211121122211122222212112112111221111111111111111111", "positions_angstrom": [[0.65, 7.372, 8.654], [7.923, 1.244, 8.882], [8.606, 9.774, 5.869], [2.416, 3.023, 12.789], [3.144, 9.818, 10.57], [7.831, 6.831, 10.04], [7.054, 9.508, 6.312], [6.706, 7.481, 11.029], [8.178, 2.85, 9.282], [6.024, 6.764, 12.339], [3.577, 5.791, 7.244], [4.884, 0.028, 14.139], [9.646, 9.429, 8.177], [1.666, 3.479, 5.317], [8.987, 7.934, 10.152], [0.365, 2.667, 7.415], [0.32, 5.269, 11.814], [2.965, 5.756, 11.289], [6.63, 6.561, 7.047], [2.725, 1.775, 6.939], [2.504, 6.864, 6.645], [7.392, 6.573, 8.492], [2.357, 2.407, 11.324], [1.292, 1.152, 11.377], [5.764, 3.774, 11.214], [6.426, 0.661, 8.62], [5.665, 0.282, 10.001], [9.452, 4.44, 11.394], [10.016, 9.482, 6.609], [9.395, 3.806, 5.545], [9.48, 3.245, 10.235], [8.424, 5.498, 10.715], [4.856, 10.449, 12.506], [0.58, 0.2, 6.426], [5.464, 2.829, 12.456], [1.262, 1.297, 7.429], [8.175, 3.65, 7.858], [7.003, 2.709, 5.618], [6.932, 3.214, 10.244], [4.612, 4.13, 10.118], [0.353, 3.848, 6.269], [1.536, 0.612, 8.857], [5.041, 6.431, 7.336], [3.736, 1.739, 10.829], [3.737, 4.37, 6.498], [3.238, 6.504, 12.675], [5.783, 1.675, 5.928], [3.136, 2.977, 5.933], [9.061, 3.834, 12.873], [4.432, 2.27, 5.2], [4.196, 9.204, 14.826], [7.929, 3.869, 6.271], [3.126, 4.734, 10.073], [1.659, 10.45, 10.316], [6.676, 9.743, 7.885], [6.801, 7.912, 6.142], [5.627, 1.62, 7.562], [6.175, 0.134, 5.486], [3.712, 5.581, 13.922], [0.434, 5.36, 6.885], [0.163, 8.031, 6.192], [10.234, 8.498, 9.35], [0.569, 9.29, 10.476], [6.044, 5.2, 11.959], [4.531, 7.457, 12.423], [0.928, 6.899, 7.098], [2.892, 5.455, 8.676], [7.207, 5.324, 6.16], [4.395, 0.29, 10.997], [0.474, 6.205, 13.201], [2.033, 3.535, 10.212], [1.791, 7.197, 13.05], [9.814, 2.861, 17.711], [1.357, 0.093, 21.787], [10.101, 8.198, 23.797], [6.68, 6.707, 20.121], [7.046, 7.923, 18.387], [3.104, 1.51, 22.27], [2.979, 7.085, 16.128], [10.044, 1.094, 20.168], [6.605, 0.14, 23.742], [9.714, 3.358, 15.786], [10.102, 6.758, 22.273], [6.419, 9.82, 18.8], [3.475, 4.09, 19.567], [8.527, 5.249, 19.582], [4.852, 7.873, 21.983], [8.818, 8.995, 18.92], [1.356, 0.384, 19.629], [5.624, 6.182, 17.858], [4.853, 9.346, 23.372], [8.364, 5.345, 21.787], [3.103, 0.141, 23.743], [8.35, 7.871, 21.985], [2.383, 1.769, 16.627], [3.109, 1.386, 20.084], [4.166, 4.628, 16.413], [6.599, 8.199, 23.8], [4.853, 2.624, 21.98], [6.605, 5.389, 23.742], [4.854, 4.096, 23.37], [1.535, 4.98, 19.526], [3.278, 0.03, 17.23], [10.106, 5.39, 23.747], [3.104, 5.391, 23.745], [3.104, 8.201, 23.798], [8.364, 0.093, 21.787], [1.356, 5.343, 21.788], [10.106, 0.139, 23.745], [10.447, 7.776, 18.36], [10.15, 3.989, 19.469], [8.354, 2.622, 21.985], [2.996, 6.528, 20.122], [8.595, 6.605, 18.053], [2.322, 3.31, 15.297], [1.353, 7.871, 21.986], [6.323, 8.374, 16.614], [2.197, 5.198, 16.231], [3.102, 6.761, 22.272], [6.601, 6.76, 22.273], [1.354, 9.346, 23.372], [0.789, 5.212, 14.508], [6.03, 4.116, 19.5], [8.057, 4.03, 17.95], [4.858, 0.097, 21.787], [10.105, 2.949, 23.794], [8.354, 9.345, 23.372], [6.602, 2.95, 23.796], [1.356, 2.622, 21.983], [1.356, 4.095, 23.372], [8.132, 0.327, 19.544], [3.106, 2.949, 23.796], [0.201, 8.472, 16.531], [4.778, 5.726, 19.715], [6.603, 1.512, 22.271], [10.168, 6.47, 20.116], [8.532, 1.299, 17.864], [8.357, 4.095, 23.372], [4.837, 2.433, 19.648], [6.592, 1.554, 20.192], [6.046, 4.169, 17.287], [10.105, 1.508, 22.27], [4.855, 5.346, 21.786], [1.263, 0.877, 15.266], [5.505, 10.472, 16.846], [4.169, 1.315, 14.905], [1.217, 6.141, 17.924], [1.591, 3.706, 17.672], [0.844, 1.319, 17.896], [5.096, 6.862, 15.521], [6.582, 4.622, 15.435], [6.399, 0.083, 14.704], [1.259, 9.036, 19.147], [4.299, 3.438, 14.149], [5.184, 2.263, 17.671], [8.503, 5.176, 14.56], [9.278, 10.29, 15.74], [0.587, 2.837, 14.099], [7.802, 9.696, 12.669], [6.71, 6.914, 13.787], [9.563, 6.85, 13.562], [2.208, 9.094, 15.892]]}, "structure_after_r2SCAN": {"cell_angstrom": [10.5, 10.5, 29.0], "elements": "O O O O O Si Si O Si Si Si Si O O O O O O Si O O O Si O Si Si O Si Si O O O O O O Si O O O O Si O O O O Si Si Si O O O Si Si Si O O O O O O O Si O O O Si O O Si Si O O Hf O O O Hf Hf O O O O Hf O O Hf O O Hf O Hf O O O Hf O O O O O Hf Hf O O O O O O O Hf O O O O O O O Hf Hf Hf Hf O O O O O Hf O O Hf Hf O O Hf Hf O O Hf Hf O Hf Hf O O Dy O O O O Dy O O O Dy O Dy Tl Dy Tl O O Dy", "tags": "000111011101001011000011101100111010001100010100101011000010011110001111122112112121112111222211122221122222211211121122211122222212112112111221111111111111111111", "positions_angstrom": [[0.65, 7.372, 8.654], [7.923, 1.244, 8.882], [8.606, 9.774, 5.869], [2.389, 3.065, 12.661], [3.109, 9.774, 10.535], [7.766, 6.806, 10.045], [7.054, 9.508, 6.312], [6.586, 7.453, 10.962], [8.126, 2.844, 9.268], [5.782, 6.785, 12.231], [3.577, 5.791, 7.244], [4.799, 0.077, 14.062], [9.646, 9.429, 8.177], [1.666, 3.479, 5.317], [8.966, 7.869, 10.163], [0.365, 2.667, 7.415], [0.177, 5.222, 11.763], [2.727, 5.669, 11.239], [6.63, 6.561, 7.047], [2.725, 1.775, 6.939], [2.504, 6.864, 6.645], [7.392, 6.573, 8.492], [2.319, 2.369, 11.238], [1.258, 1.115, 11.373], [5.684, 3.756, 11.183], [6.426, 0.661, 8.62], [5.636, 0.261, 9.963], [9.323, 4.386, 11.376], [10.016, 9.482, 6.609], [9.395, 3.806, 5.545], [9.416, 3.222, 10.215], [8.284, 5.456, 10.74], [4.816, 10.42, 12.451], [0.58, 0.2, 6.426], [5.416, 2.777, 12.393], [1.262, 1.297, 7.429], [8.175, 3.65, 7.858], [7.003, 2.709, 5.618], [6.854, 3.24, 10.184], [4.516, 4.1, 10.11], [0.353, 3.848, 6.269], [1.536, 0.612, 8.857], [5.041, 6.431, 7.336], [3.685, 1.689, 10.749], [3.737, 4.37, 6.498], [3.002, 6.493, 12.57], [5.783, 1.675, 5.928], [3.136, 2.977, 5.933], [8.97, 3.72, 12.83], [4.432, 2.27, 5.2], [4.064, 9.253, 14.737], [7.929, 3.869, 6.271], [3.023, 4.672, 10.038], [1.631, 10.418, 10.304], [6.676, 9.743, 7.885], [6.801, 7.912, 6.142], [5.627, 1.62, 7.562], [6.175, 0.134, 5.486], [3.497, 5.627, 13.841], [0.434, 5.36, 6.885], [0.163, 8.031, 6.192], [10.199, 8.472, 9.35], [0.526, 9.273, 10.473], [5.865, 5.198, 11.957], [4.274, 7.441, 12.212], [0.928, 6.899, 7.098], [2.892, 5.455, 8.676], [7.207, 5.324, 6.16], [4.366, 0.251, 10.95], [0.264, 6.153, 13.136], [1.956, 3.447, 10.086], [1.543, 7.187, 12.95], [9.611, 2.852, 17.576], [1.091, 0.131, 21.528], [9.835, 8.237, 23.538], [6.438, 6.738, 19.881], [6.835, 7.975, 18.182], [2.838, 1.548, 22.011], [2.711, 7.168, 15.952], [9.799, 1.152, 19.9], [6.34, 0.178, 23.482], [9.609, 3.246, 15.618], [9.836, 6.796, 22.014], [6.165, 9.828, 18.683], [3.234, 4.15, 19.383], [8.291, 5.312, 19.32], [4.587, 7.911, 21.724], [8.592, 9.07, 18.648], [1.112, 0.395, 19.38], [5.46, 6.239, 17.601], [4.588, 9.384, 23.113], [8.098, 5.383, 21.528], [2.837, 0.179, 23.484], [8.084, 7.909, 21.726], [2.223, 1.819, 16.474], [2.84, 1.433, 19.826], [3.98, 4.729, 16.281], [6.334, 8.237, 23.54], [4.587, 2.662, 21.721], [6.339, 5.427, 23.483], [4.588, 4.134, 23.111], [1.286, 5.033, 19.306], [3.016, 0.042, 17.086], [9.84, 5.428, 23.488], [2.838, 5.429, 23.486], [2.838, 8.239, 23.538], [8.099, 0.131, 21.528], [1.09, 5.381, 21.529], [9.84, 0.177, 23.486], [10.2, 7.829, 18.056], [9.897, 4.033, 19.266], [8.088, 2.66, 21.726], [2.753, 6.58, 19.854], [8.376, 6.666, 17.784], [2.213, 3.348, 15.153], [1.087, 7.909, 21.727], [6.119, 8.475, 16.448], [2.005, 5.244, 16.056], [2.836, 6.799, 22.013], [6.335, 6.798, 22.014], [1.088, 9.384, 23.113], [0.596, 5.185, 14.431], [5.784, 4.157, 19.222], [7.873, 4.137, 17.627], [4.592, 0.135, 21.528], [9.84, 2.987, 23.535], [8.088, 9.383, 23.113], [6.336, 2.988, 23.537], [1.09, 2.66, 21.724], [1.09, 4.133, 23.113], [7.876, 0.354, 19.339], [2.84, 2.987, 23.537], [-0.039, 8.534, 16.253], [4.536, 5.78, 19.451], [6.337, 1.55, 22.012], [9.903, 6.524, 19.864], [8.228, 1.378, 17.677], [8.091, 4.133, 23.112], [4.563, 2.495, 19.434], [6.328, 1.613, 19.94], [5.808, 4.186, 17.054], [9.839, 1.546, 22.011], [4.589, 5.384, 21.527], [1.161, 0.912, 15.048], [5.243, 10.529, 16.753], [3.988, 1.348, 14.754], [0.948, 6.169, 17.688], [1.397, 3.735, 17.514], [0.602, 1.332, 17.647], [4.829, 7.039, 15.388], [6.357, 4.324, 15.148], [6.246, 0.2, 14.763], [1.006, 9.059, 18.895], [4.258, 3.492, 14.064], [4.833, 2.314, 17.445], [8.404, 4.869, 14.628], [8.939, 10.533, 15.577], [0.55, 2.762, 13.904], [8.129, 8.888, 12.93], [6.397, 7.069, 13.686], [9.296, 6.687, 13.498], [1.954, 9.197, 15.664]]}, "notes_on_the_results": {"known_limit": "Where our DFT code holds a lanthanide's 4f shell in the core, it uses pslibrary's PAW files with an added f projector. That projector was set by agreement with VASP, so a repeat in VASP isn't wholly independent. "}, "run_times": ["melt and quench of 2 cells with the learned potential PET-MAD, 64 runs (162 atoms): 2,609 to 7,715 s each on 4 vCPUs (AMD EPYC, Intel Xeon).", "r²SCAN relaxation in our DFT code, 124 runs (162 atoms): 99 to 851 s each on 16 vCPUs (AMD EPYC, Intel Xeon).", "HSE06 single point in our DFT code, 4 runs (162 atoms): 441 to 795 s each on 16 vCPUs (AMD EPYC, Intel Xeon)."]}